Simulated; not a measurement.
{"formula": "Y4SnTe2Se", "space_group": "P2/m", "property": "orbital make-up of the electronic states", "method": {"name": "r²SCAN+rVV10, with Löwdin's projections of the states", "program": "our DFT code", "known_error": "In our tests on 61 crystals, our DFT code and VASP agreed within 0.05 eV on a centre and 1 point on a share nine times in ten, but another choice of orbitals often changes a share by 10 to 60% of itself, and typically moves a centre by 0.1 eV, or by 0.3 for an early metal's d and 0.7 for a metal's p."}, "notes": ["Our DFT code projects the states on free atoms' orbitals, made orthogonal by Löwdin's method, and our own script averages over energy, so counts and shares are approximate.", "A shell's centre is the mean energy of the middle 80% of its filled states, over all its element's atoms, and its marks are the means around their 10% and 90% points. Its count includes its share of the bonds, so a formally empty shell has one too.", "Energies are from the Fermi level, and states are counted down to −17 eV. A shell may have gaps between its marks, so its centre is a mean and needn't be a level. Weight in a distant band can pull a mark far out, and the centre too.", "Densities of states are of both spins, and are converged to about 5%, except beside narrow peaks and in dips. Those at the Fermi level are averaged over about 0.1 eV, so beside a steep edge they take in its tail.", "The rest of the states lies in shells that aren't named, such as most elements' outer s, or in no orbital, as between the atoms. Most metals' empty p shells aren't projected on, so their neighbours' counts and shares take in part of that weight.", "The d shell of Y is wide enough to take in part of the neighbours' states, so its weight in the filled states and at the Fermi level can be too high.", "These states are calculated without spin–orbit coupling, which would split Se 4p, Sn 5p and Te 5p."], "values": {"filled_shells": {"Y 4d": {"electrons_per_atom": 2.1, "centre_eV": -3.2, "lower_mark_eV": null, "upper_mark_eV": -0.4}, "Sn 5s": {"electrons_per_atom": 1.3, "centre_eV": -7.78, "lower_mark_eV": -8.1, "upper_mark_eV": -6.2}, "Sn 5p": {"electrons_per_atom": 3.2, "centre_eV": -2.06, "lower_mark_eV": -3.9, "upper_mark_eV": -1.3}, "Te 5s": {"electrons_per_atom": 1.6, "centre_eV": -12.67, "lower_mark_eV": -13.0, "upper_mark_eV": -12.2}, "Te 5p": {"electrons_per_atom": 4.6, "centre_eV": -4.31, "lower_mark_eV": -5.5, "upper_mark_eV": -3.1}, "Se 4p": {"electrons_per_atom": 4.6, "centre_eV": -5.03, "lower_mark_eV": -5.8, "upper_mark_eV": -4.0}}, "states_at_the_fermi_level_per_eV_per_atom": 0.37, "mean_states_per_eV_per_atom_in_ranges_from_the_fermi_level": {"−1.5 to 0 eV": 0.23, "−0.3 to 0 eV": 0.37, "0 to 0.3 eV": 0.38, "0 to 1.5 eV": 0.63}, "shares_at_the_fermi_level_percent": {"Y 4d": 82, "Te 5p": 5, "Sn 5p": 4, "Se 4p": 2, "the rest": 7}, "states_at_the_fermi_level_per_eV_per_atom_of_its_element": {"Y 4d": 0.6, "Sn 5s": 0.004, "Sn 5p": 0.12, "Te 5s": 0.004, "Te 5p": 0.078, "Se 4p": 0.046}}, "structure": {"cell": {"a": 7.381, "b": 4.288, "c": 7.499, "beta": 109.28}, "sites": [["Y", "2m", 0.2616, 0, 0.7729], ["Y", "2n", 0.2471, 0.5, 0.2328], ["Sn", "1a", 0, 0, 0], ["Te", "1f", 0, 0.5, 0.5], ["Te", "1g", 0.5, 0, 0.5], ["Se", "1e", 0.5, 0.5, 0]], "relaxed_in": "r²SCAN+rVV10", "starting_structure": "a calculated one from the Alexandria database"}, "ground_state": {"method": "r²SCAN+rVV10", "program": "our DFT code", "energy_above_hull_meV_per_atom": 19, "magnetic_order": "none"}, "notes_on_the_results": {"notes": ["Part of Y 4d lies far down, among the s bands, which pull its lower mark down to −8.5 eV, so that isn't given as a value.", "Within 1.5 eV of the Fermi level the density of states, per eV and atom and averaged over about 0.1 eV, is highest (1.05) at the upper end of that range. Within 1.5 eV of the Fermi level it is lowest (0.11) at −0.90 eV."]}, "run_times": {"this_property": ["Our DFT code, r²SCAN+rVV10 single point with density of states (8 atoms, 200 k-points, 1,500-point k-mesh for the density of states): 33 s on 16 vCPUs (AMD EPYC)."]}}